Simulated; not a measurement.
{"subject": "Segregation of Si to the coincidence interface of Mo(110) with N-terminated wurtzite AlN(000-1)", "series": ["Guests at the coincidence interface of Mo(110) with N-terminated wurtzite AlN(000-1), in which the guest changes", "Si at the interfaces of Mo (bcc), in which the other material or the faces that meet changes"], "method": "Plane-wave PAW r²SCAN, at a cutoff of 510 eV, with no spin–orbit coupling, zero-point energy or entropy. The periodic cell has 152 sites and one guest for every 0.84 nm² of the interface, 8.2 Å from its images. Its size is fixed, and its second interface, whose atoms are held, is 13.3 Å away across the Mo. The learned potential PET-MAD proposed forms at the interface from 72 starts. r²SCAN relaxed 8 of those forms, mostly the likeliest to be lowest. The perfect crystal, in a cell of 128 sites, was searched likewise. The starts had the guest both on sites and in holes, and an atom that it replaces goes to the perfect crystal. A guest beside a vacancy wasn't tried, and a large one may lie lower there. Nor was it tried on the sites of the AlN or inside that, where it may lie lower. Relaxations ran to 0.015 eV/Å, looser than the program's default, on 5 k-points with a Gaussian smearing of 0.25 eV. Each energy is a single point on 30 k-points, at a smearing of 0.15 eV, with a search for lower electronic states, extrapolated to no smearing. In those the program solves a few k-points and interpolates to the rest, which isn't its default, and the search's trials take a coarser mesh. The other cells' meshes are about as dense. The other methods are such single points on r²SCAN's lowest structures, scaled to their own volume of Mo: PBEsol (480 eV, lengths × 0.9932) and RPBE (480 eV, lengths × 1.008). Neighbours are an element's atoms up to 1.25 times as far as its nearest. A segregation energy is a form's energy less that of the guest's lowest form in the perfect crystal, so a negative one means that the interface binds it. Whether the guest would dissolve or precipitate isn't tested.", "known_errors": "In our tests on 6 cases at interfaces, twice the area moved the lowest segregation energy by 0.04 eV on average (8% of the mean size, and at most 0.11 eV), and the change in the work of separation by 0.07 eV on average (8% of the mean size, and at most 0.18 eV). Harder searches on other potentials found a form over 0.05 eV lower, in the bulk or at the interface, in none of 20 random cases, and on the faces in 4 of 20. None of those tests had a compound wire or SiO2. ", "lab_check": "Too few measurements could be compared to pass or fail our segregation energies at interfaces. Against the only one, a loosely measured enthalpy at Al's interface with Al₂O₃, r²SCAN bound the guest too weakly, by 57% of the measured size.", "clean_interface": {"method": "r²SCAN", "surface_cells_of_wire_and_partner": [6, 5], "angle_between_their_shortest_lattice_vectors_deg": 19.5, "wire_strain_percent": 0, "partner_principal_strains_percent": [1.4, -0.6], "wire_thickness_A": 13.3, "partner_thickness_A": 10.4, "wire_atoms_in_a_full_layer": 12, "wire_atoms_added_at_the_interface": 0, "wires_outer_layers": [{"atoms": 12, "spacing_from_the_partners_first_layer_A": 2.01}], "pairs_across_the_interface": {"Mo-Al": {"shortest_A": 2.73, "within_3.3_A": {"pairs_per_nm2": 21.4, "mean_A": 2.97}}, "Mo-N": {"shortest_A": 2.14, "within_2.7_A": {"pairs_per_nm2": 21.4, "mean_A": 2.39}}}, "work_of_separation_J_m2": 4.03, "work_of_parting_one_layer_within_the_wire_J_m2": 5.54, "found_by": "learned potentials' searches over translations and the number of the wire's atoms, with the lowest forms relaxed in r²SCAN. The orientation and termination were chosen, and the interface was kept sharp."}, "in_the_perfect_crystal": [{"form": "in place of Mo", "r²SCAN": {"site_without_the_guest": {"neighbours": "14 Mo at a mean 2.91 Å", "Voronoi_volume_A3": 15.6}, "guest_to_neighbours_A": {"Mo": [2.73, 2.74, 2.74, 2.74, 2.74, 2.74, 2.74, 2.74, 3.11, 3.11, 3.11, 3.11, 3.11, 3.11]}, "guest_Voronoi_volume_A3": 15.6, "largest_move_of_the_host_A": 0.04, "guest_Bader_charge_e": -0.56}}], "at_the_interface": [{"form": "in place of Mo, 1.0 Å from the plane", "such_places_per_nm2": 2.37, "r²SCAN": {"site_without_the_guest": {"neighbours": "2 N at a mean 2.47 Å, 9 Mo at a mean 2.85 Å and 1 Al at a mean 2.73 Å", "Voronoi_volume_A3": 14.8}, "guest_off_that_site_A": 0.39, "guest_to_neighbours_A": {"Mo": [2.46, 2.54, 2.55, 2.64, 2.65, 2.75, 2.86, 2.87, 3.06], "N": [2.91, 2.98, 3.42], "Al": [2.94]}, "guest_Voronoi_volume_A3": 14.7, "largest_move_of_the_host_A": 0.2, "guest_Bader_charge_e": -0.44, "segregation_energy_eV": -0.48}}, {"form": "in place of Mo, 1.0 Å from the plane", "such_places_per_nm2": 2.37, "r²SCAN": {"site_without_the_guest": {"neighbours": "2 N at a mean 2.50 Å, 10 Mo at a mean 2.88 Å and 2 Al at a mean 3.09 Å", "Voronoi_volume_A3": 14.8}, "guest_off_that_site_A": 0.35, "guest_to_neighbours_A": {"Mo": [2.5, 2.51, 2.69, 2.69, 2.71, 2.71, 2.88, 2.92, 2.98, 3.1], "N": [2.86, 2.9], "Al": [2.96]}, "guest_Voronoi_volume_A3": 14.8, "largest_move_of_the_host_A": 0.19, "guest_Bader_charge_e": -0.41, "segregation_energy_eV": -0.2}}, {"form": "in place of Mo, 1.0 Å from the plane", "such_places_per_nm2": 2.37, "r²SCAN": {"site_without_the_guest": {"neighbours": "2 N at a mean 2.58 Å, 10 Mo at a mean 2.89 Å and 3 Al at a mean 3.22 Å", "Voronoi_volume_A3": 15.0}, "guest_off_that_site_A": 0.39, "guest_to_neighbours_A": {"Mo": [2.47, 2.58, 2.58, 2.61, 2.73, 2.76, 2.86, 2.87, 2.91], "N": [2.88, 3.03, 3.38], "Al": [3.2, 3.52, 3.71]}, "guest_Voronoi_volume_A3": 15.0, "largest_move_of_the_host_A": 0.27, "guest_Bader_charge_e": -0.39, "segregation_energy_eV": -0.17}}, {"form": "in place of Mo, 1.0 Å from the plane", "such_places_per_nm2": 2.37, "r²SCAN": {"site_without_the_guest": {"neighbours": "1 N at a mean 2.14 Å and 10 Mo at a mean 2.88 Å", "Voronoi_volume_A3": 15.0}, "guest_to_neighbours_A": {"N": [1.91]}, "guest_Voronoi_volume_A3": 14.8, "largest_move_of_the_host_A": 0.09, "guest_Bader_charge_e": 0.22, "segregation_energy_eV": -0.08}}, {"form": "in place of Mo, 1.0 Å from the plane (the tightest site)", "such_places_per_nm2": 2.37, "r²SCAN": {"site_without_the_guest": {"neighbours": "2 N at a mean 2.46 Å, 10 Mo at a mean 2.87 Å and 1 Al at a mean 2.76 Å", "Voronoi_volume_A3": 14.7}, "guest_off_that_site_A": 0.42, "guest_to_neighbours_A": {"Mo": [2.47, 2.5, 2.55, 2.76, 2.77, 2.8, 2.85, 2.87, 2.92], "N": [2.9, 3.03, 3.42], "Al": [2.98]}, "guest_Voronoi_volume_A3": 14.9, "largest_move_of_the_host_A": 0.27, "guest_Bader_charge_e": -0.43, "segregation_energy_eV": -0.07}}, {"form": "in place of Mo, 3.2 Å from the plane (the roomiest site)", "such_places_per_nm2": 2.37, "r²SCAN": {"site_without_the_guest": {"neighbours": "14 Mo at a mean 2.90 Å", "Voronoi_volume_A3": 15.6}, "guest_to_neighbours_A": {"Mo": [2.72, 2.72, 2.72, 2.73, 2.74, 2.74, 2.75, 2.8, 2.97, 3.0, 3.08, 3.13, 3.14, 3.15]}, "guest_Voronoi_volume_A3": 15.5, "largest_move_of_the_host_A": 0.13, "guest_Bader_charge_e": -0.56, "segregation_energy_eV": 0.06}}], "lowest_form": {"segregation_energy_eV": {"r²SCAN": -0.48, "PBEsol": -0.37, "RPBE": -0.52}, "agreement": "The methods agree on the sign. In r²SCAN, PBEsol and RPBE the interface binds the guest. They span 0.15 eV, or 29% of the largest."}, "cohesion": {"method": "The cell is parted between its two materials by 13 Å of vacuum, with a dipole correction, and relaxed. The change in the work of separation is the guest's energy on the faces less that in its lowest form at the interface (Rice and Wang's measure), so a positive one strengthens it and a negative one embrittles it. This is ideal brittle parting, with no plasticity, and it matters only as far as the guest gathers there. r²SCAN relaxed 5 of the potential's forms on the faces. The two materials stay joined at the cell's second interface.", "lab_check": "This sort missed its lab check, of the sign of a guest's effect on adhesion. With the guest in the lowest form that counted on either face, r²SCAN (in some cases r²SCAN+rVV10) had the right sign in 12 of 13 cases where it lowers a measured adhesion, and in 6 of 11 where it raises one (3 of 11 before we found values on oxides' faces unsound, and stopped counting them). With the guest kept on the wire's face those were 9 of 13 and 9 of 11. Most of the measurements are loose, and a bare face can be far more reactive than a real one.", "doubts": ["Some of these results are doubtful; see the notes after them."], "with_the_guest_on_the_face_of_the_wire": {"form": "in place of Mo, in the outermost plane of the face of Mo", "r²SCAN": {"site_without_the_guest": {"neighbours": "10 Mo at a mean 2.87 Å"}, "guest_to_neighbours_A": {"Mo": [2.7, 2.7, 2.71, 2.71, 2.71, 2.72, 3.05, 3.05, 3.1, 3.1]}, "largest_move_of_the_host_A": 0.06, "guest_Bader_charge_e": -0.59, "change_in_work_function_eV": -0.04, "segregation_energy_eV": -1.19}, "change_in_work_of_separation_eV_per_guest": {"r²SCAN": -0.71, "PBEsol": -0.72, "RPBE": -0.59}}, "with_the_guest_on_the_face_of_the_other_material": {"form": "added, 0.7 Å beyond the outermost plane of the face of AlN", "r²SCAN": {"guest_to_neighbours_A": {"N": [1.69, 1.69, 1.7]}, "largest_move_of_the_host_A": 0.34, "guest_Bader_charge_e": 2.84, "change_in_work_function_eV": -0.35}}, "notes_on_the_results": {"doubts": ["In r²SCAN, PBEsol and RPBE, on the faces, the cell without the guest is magnetic, and the guest can change its moments."]}}, "structure": {"about": "The lowest form at the interface, relaxed in r²SCAN, in Å, from the guest outwards. The interface is normal to z.", "cell": [[-2.729, 7.718, 0.0], [-10.914, 0.0, 0.0], [-1.044, -0.661, 23.784]], "atoms": "Si 0.00 0.00 0.00; Mo -0.89 -1.27 -1.91; Mo -0.73 2.39 0.45; Mo 0.99 1.37 -1.91; Mo 0.98 -2.43 0.36; Mo 2.62 0.08 0.35; Mo -2.73 0.06 0.36; Mo -1.74 1.33 -1.84; Mo 1.85 -1.23 -1.83; N -0.36 -1.70 2.33; Al 0.53 -0.04 2.89; N -0.38 1.59 2.49; Mo -1.73 -2.49 0.39; Mo 2.03 2.72 0.38; N 2.37 -0.01 2.47; N -3.02 -0.04 2.50; Al -2.15 -1.59 3.00; Al -2.15 1.49 3.05; Mo 0.06 0.06 -4.07; Mo 0.11 -3.80 -1.78; Mo -3.60 -1.23 -1.79; Mo -3.38 2.65 0.39; Al 0.56 3.09 3.01; Mo 3.70 1.38 -1.82; Al 0.56 -3.18 3.01; Mo 3.62 -2.52 0.37; N 2.37 -3.07 2.30; N 2.35 3.04 2.48; Al 3.30 -1.54 2.96; Al 3.29 1.50 2.99; N 0.57 -0.05 4.84; Mo 0.97 -2.52 -4.06; Mo -2.68 0.06 -4.08; Mo -0.86 2.64 -4.05; Mo 2.79 0.07 -4.08; N -3.10 -3.13 2.27; N -3.11 3.00 2.49; Mo -4.48 1.34 -1.82; Mo 2.81 -3.80 -1.80; Mo 4.58 -1.20 -1.83; Mo -4.44 -2.45 0.34; Mo -1.76 -2.52 -4.05; Mo 1.88 2.64 -4.06; Mo 5.37 0.08 0.36; N -2.14 -1.61 4.88; N -2.15 1.50 4.94; Al -0.33 1.50 5.46; Al -4.82 -0.04 3.00; Al -0.33 -1.58 5.47; N 0.58 3.08 4.90; N 5.16 -1.58 2.23; N 0.60 -3.13 4.89; Al 2.38 -0.04 5.44; Mo -3.57 2.62 -4.04; Mo 3.69 -2.51 -4.03; N 3.33 -1.58 4.85; N 3.32 1.51 4.89; Al -3.06 -0.06 5.48; N -5.81 1.47 2.34; Mo -0.86 -1.23 -6.29; Al -4.90 3.03 2.97; Mo 0.96 1.35 -6.28; Mo -1.76 1.35 -6.28; Mo 1.87 -1.23 -6.28; Mo 4.60 2.64 -4.04; Al 2.40 3.06 5.46; Mo -6.21 2.60 0.38; Al 2.40 -3.11 5.49; Mo 5.51 0.07 -4.03; Mo -5.37 3.90 -1.81; N -4.88 -0.04 4.88; Mo 5.55 -3.76 -1.79; Al -3.07 3.05 5.47; Al -3.06 -3.13 5.48; Mo -3.59 -1.22 -6.27; Mo 3.69 1.34 -6.27; Mo 0.05 3.93 -6.28; Al 6.02 -3.14 2.98; N -0.33 1.51 7.36; N -4.89 3.05 4.86; N -0.34 -1.58 7.37; Al 5.12 -1.58 5.49; N 2.38 -0.05 7.35; Mo -4.50 1.35 -6.28; Mo -2.68 3.92 -6.28; Mo 4.60 -1.23 -6.29; Mo 2.78 3.93 -6.28; Al 0.58 -0.03 7.97; N -3.07 -0.06 7.37; Mo 6.42 -2.51 -4.04; Al -5.80 1.50 5.48; N 2.40 3.06 7.35; Al -2.14 1.50 7.93; N 2.40 -3.12 7.37; N 6.05 -3.11 4.86; Al -2.14 -1.59 7.98; Mo 0.04 0.05 -8.51; N -3.07 3.05 7.36; Al 0.60 3.05 7.96; N -3.06 -3.13 7.37; Al 0.59 -3.12 7.96; Al 3.31 1.50 7.94; Al 3.31 -1.58 7.98; Mo -2.67 0.05 -8.52; Mo -0.85 2.65 -8.49; Mo 0.94 -2.51 -8.53; Mo 2.79 0.06 -8.52; Mo -1.78 -2.50 -8.51; Mo 1.86 2.63 -8.50; N 5.12 -1.58 7.38; Mo -5.41 3.92 -6.29; Al -4.88 -0.04 7.97; N -5.79 1.51 7.37; Mo -3.60 2.63 -8.50; Mo 3.68 -2.50 -8.51; Al -4.87 3.05 7.97; N 0.58 -0.03 9.87; Mo 4.61 2.65 -8.49; Mo 5.50 0.05 -8.51; N -2.14 1.48 9.82; N -2.13 -1.60 9.90; N 0.62 3.06 9.85; N 0.62 -3.13 9.84; N 3.32 1.48 9.82; Al 6.05 -3.13 7.96; N 3.33 -1.60 9.90; Al -0.35 1.54 10.48; Al -0.31 -1.59 10.50; Al 2.38 -0.06 10.49; Mo 0.98 1.33 -10.68; Mo -0.87 -1.19 -10.79; Mo -1.74 1.41 -10.66; Mo 1.85 -1.26 -10.67; Al -3.07 -0.06 10.49; Mo 6.40 -2.51 -8.53; N -4.88 -0.03 9.87; Al 2.45 3.03 10.48; Al 2.41 -3.15 10.54; Al -3.01 3.03 10.48; Mo -3.61 -1.26 -10.67; Mo 0.00 3.86 -10.70; Mo 3.72 1.41 -10.66; N -4.84 3.06 9.85; N -4.84 -3.13 9.84; Al -3.04 -3.15 10.54; Mo -4.47 1.33 -10.68; Mo 2.72 3.93 -10.66; Mo -2.74 3.93 -10.66; Mo 4.58 -1.19 -10.79; Al 5.14 -1.59 10.50; Al -5.81 1.54 10.48; Mo -5.45 3.86 -10.70"}, "run_times": ["relaxations with the learned potential PET-MAD, which propose the guest's sites, 3 runs (128 to 152 atoms): 60 to 234 s each on 16 vCPUs (AMD EPYC, Intel Xeon).", "r²SCAN relaxation, 15 runs (128 to 153 atoms): 151 to 852 s each on 8 vCPUs (AMD EPYC, Intel Xeon).", "r²SCAN single point, with a search for lower electronic states, in the DFT code, 3 runs (128 to 152 atoms): 35 to 108 s each on one H200.", "r²SCAN single point, with a search for lower electronic states, in the DFT code, 7 runs (128 to 152 atoms): 518 to 1,774 s each on 16 vCPUs (AMD EPYC, Intel Xeon).", "PBEsol stresses of the perfect crystal, for its lattice, in the DFT code (1 atoms): 5 s on 16 vCPUs (AMD EPYC).", "PBEsol single point, with a search for lower electronic states, in the DFT code, 3 runs (128 to 152 atoms): 269 to 347 s each on 16 vCPUs (AMD EPYC, Intel Xeon).", "RPBE stresses of the perfect crystal, for its lattice, in the DFT code (1 atoms): 4 s on 16 vCPUs (AMD EPYC).", "RPBE single point, with a search for lower electronic states, in the DFT code, 3 runs (128 to 152 atoms): 164 to 338 s each on 16 vCPUs (AMD EPYC).", "PBEsol single point, with a search for lower electronic states, in the DFT code, 2 runs (152 atoms): 22 to 72 s each on one H200.", "RPBE single point, with a search for lower electronic states, in the DFT code, 2 runs (152 atoms): 24 to 85 s each on one H200.", "r²SCAN relaxation (152 atoms): 31 s on one H200.", "r²SCAN relaxation, 4 runs (152 to 153 atoms): 958 to 2,723 s each on 16 vCPUs (AMD EPYC, Intel Xeon).", "r²SCAN relaxation, 2 runs (152 to 153 atoms): 50 to 54 s each on one H100.", "r²SCAN single point, with a search for lower electronic states, in the DFT code, 3 runs (152 to 153 atoms): 73 to 116 s each on one H100.", "PBEsol single point, with a search for lower electronic states, in the DFT code, 3 runs (152 to 153 atoms): 48 to 67 s each on one H100.", "RPBE single point, with a search for lower electronic states, in the DFT code, 3 runs (152 to 153 atoms): 50 to 92 s each on one H100."]}